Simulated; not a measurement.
{"formula": "Sr2Al2O5", "space_group": "Ima2", "property": "Seebeck coefficient against doping and temperature", "of": {"carriers": "holes"}, "method": {"name": "Boltzmann equation at a constant relaxation time, on r²SCAN's bands with spin–orbit coupling", "program": "The DFT code and BoltzTraP2 26.3.1", "known_error": "In our only tests with gaps over 1 eV in r²SCAN, on three oxides and TiCoSb, whose gaps reach 2.2 eV, it fell short of all 14 measured coefficients, typically by a third."}, "notes": ["BoltzTraP2 interpolated the bands from 131 k-points that symmetry leaves distinct, and misses further points near the edges by about 1 meV.", "Each mass is that of one parabolic band with as many holes and the same conductivity or Seebeck coefficient.", "While one sign of carrier conducts, the coefficient depends on how the relaxation time changes with energy, and not on its length. The second set of values has scattering in proportion to the density of states, which in doped crystals missed measurements by more, nearly always falling short, and sometimes had the wrong sign.", "The highest power factor is sought among the dopings of 10¹⁷ to 10²¹ per cm³ that give the coefficient the carriers' own sign, and leave the Fermi level within 0.5 eV of the gap.", "Doping only moves the Fermi level in the static crystal's bands, which is crude at 10²¹ per cm³. Phonon drag and polarons are left out, and whether the crystal can be so doped or so heated isn't calculated.", "The remaining notes are on the crystal's structure and ground state.", "The gap in r²SCAN is typically 20 to 30% too narrow, by our tests."], "caution": "Some of these results are doubtful; see the notes after them.", "structure": {"cell": {"a": 14.867, "b": 5.547, "c": 5.423}, "sites": [["Sr", "8c", 0.1116, 0.0122, 0], ["Al", "4a", 0, 0, 0.4963], ["Al", "4b", 0.25, 0.572, 0.0237], ["O", "4b", 0.25, 0.6739, 0.33], ["O", "8c", 0.0072, 0.7478, 0.2474], ["O", "8c", 0.1414, 0.0489, 0.4858]], "relaxed_in": "r²SCAN", "starting_structure": "a calculated one from the Alexandria database"}, "values": {"net_doping_per_cm3": [1e+18, 1e+19, 1e+20, 1e+21], "seebeck_coefficient_microvolt_per_K": {"300 K": [600, 402, 205, 45], "600 K": [664, 466, 268, 90], "900 K": [707, 509, 311, 128]}, "seebeck_coefficient_with_scattering_by_density_of_states_microvolt_per_K": {"300 K": [591, 392, 195, 30], "600 K": [647, 448, 250, 60], "900 K": [678, 479, 281, 85]}, "seebeck_coefficient_by_axis_microvolt_per_K": {"a": {"300 K": [643, 446, 254, 118], "600 K": [1024, 887, 710, 574], "900 K": [1238, 1045, 841, 586]}, "b": {"300 K": [596, 398, 200, 36], "600 K": [654, 456, 258, 72], "900 K": [690, 491, 293, 103]}, "c": {"300 K": [603, 405, 207, 49], "600 K": [670, 472, 274, 98], "900 K": [715, 517, 320, 137]}}, "conductivity_over_relaxation_time_1e18_per_ohm_m_s": {"300 K": [0.018, 0.18, 1.8, 16], "600 K": [0.017, 0.17, 1.7, 15], "900 K": [0.016, 0.16, 1.6, 14]}, "conductivity_over_relaxation_time_by_axis_1e18_per_ohm_m_s": {"a": {"300 K": [7.4e-07, 7.5e-06, 7.9e-05, 0.0017], "600 K": [2.1e-06, 2.3e-05, 0.00026, 0.0081], "900 K": [2.7e-05, 0.00027, 0.003, 0.065]}, "b": {"300 K": [0.021, 0.2, 2.0, 15], "600 K": [0.018, 0.18, 1.8, 14], "900 K": [0.016, 0.16, 1.5, 12]}, "c": {"300 K": [0.035, 0.35, 3.4, 32], "600 K": [0.033, 0.33, 3.3, 31], "900 K": [0.032, 0.32, 3.1, 29]}}, "fermi_level_below_the_valence_band_top_eV": {"300 K": [-0.13, -0.07, 0.0, 0.16], "600 K": [-0.3, -0.18, -0.05, 0.15], "900 K": [-0.48, -0.3, -0.12, 0.12]}, "conductivity_mass_in_electron_masses": {"300 K": [1.5, 1.5, 1.6, 1.8], "600 K": [1.6, 1.6, 1.7, 1.9], "900 K": [1.8, 1.8, 1.8, 2.0]}, "seebeck_mass_in_electron_masses": {"300 K": [2.3, 2.3, 2.2, 1.5], "600 K": [1.9, 1.9, 1.8, 1.6], "900 K": [1.7, 1.7, 1.7, 1.6]}, "highest_power_factor_over_relaxation_time_1e10_W_per_m_K2_s": {"300 K": 7.9, "600 K": 15, "900 K": 24}, "doping_at_that_power_factor_per_cm3": {"300 K": 2e+20, "600 K": 3e+20, "900 K": 6e+20}, "seebeck_coefficient_at_that_power_factor_microvolt_per_K": {"300 K": 169, "600 K": 166, "900 K": 163}, "gap_of_these_bands_eV": 3.57}, "ground_state": {"method": "r²SCAN", "program": "dft", "energy_above_hull_meV_per_atom": 52, "magnetic_order": "none"}, "notes_on_the_results": {"notes": ["The bands have a gap of 3.57 eV, against a gap of 3.57 eV without spin–orbit coupling.", "Within 0.3 eV of their top, the valence bands have maxima at Γ (one valley).", "The values without an axis are for grains of all orientations side by side. It can conduct under 5% as well along a as it does at best, so the coefficient there is of little use."]}, "run_times": {"this_property": ["r²SCAN+SOC single point with band energies, 3 runs (18 atoms, 36 k-points): from 13 s (bands at 17 k-points) to 45 s (bands at 102 k-points) on 16 vCPUs (AMD EPYC), summing to 78 s.", "BoltzTraP2, band interpolation and Boltzmann transport (18 atoms, 18 bands, 131 irreducible k-points): 8 s on 4 vCPUs (AMD EPYC).", "BoltzTraP2, band interpolation and search for valleys (18 atoms, 18 bands, 131 irreducible k-points): 3 s on 4 vCPUs (AMD EPYC).", "Together these used 22 vCPU-minutes."]}}